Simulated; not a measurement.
{"formula": "La2SiO5", "space_group": "C2/c", "property": "point defect", "of": {"defect": "Mg on La's site", "site": ["La", "8f", 0.1461, 0.1235, 0.8313]}, "method": {"name": "r²SCAN supercell at one k-point, searched from several starting structures in PBEsol, corrected for its size, and set against HSE06's band edges", "program": "VASP 6.6.1, with our DFT code for the band edges and the permittivity, and pydefect 0.10.1 for the correction", "known_error": "Twenty-four acceptors' levels were 0.26 eV from measured ones on average, and mostly too deep; formation energies were 0.5 eV off for Schottky and Frenkel pairs, nearly all in halides, and a like calculation of neutral oxygen vacancies was 0.8 eV off."}, "notes": ["This Mg has no valence electron left to give once the defect's charge is −1, so at +1 the further holes are on the host's atoms. Only the nearest neighbours are listed, so longer bonds may be left out.", "The remaining notes are on the crystal's structure and ground state.", "The gap in r²SCAN is typically 20 to 30% too narrow, by our tests."], "caution": "Some of these results are doubtful; see the notes after them.", "structure": {"cell": {"a": 14.846, "b": 7.052, "c": 11.072, "beta": 121.6}, "sites": [["La", "8f", 0.0369, 0.2495, 0.4628], ["La", "8f", 0.1461, 0.1235, 0.8313], ["Si", "8f", 0.1787, 0.4153, 0.3126], ["O", "8f", 0.0167, 0.0891, 0.8947], ["O", "8f", 0.0964, 0.5143, 0.1589], ["O", "8f", 0.118, 0.2203, 0.3124], ["O", "8f", 0.1913, 0.4448, 0.9386], ["O", "8f", 0.2067, 0.13, 0.6649]], "relaxed_in": "r²SCAN", "starting_structure": "a calculated one from the Alexandria database"}, "values": {"stable_charges": null, "transition_levels": null, "formation_energy_with_fermi_level_at_valence_band_top_eV": null, "formation_energy_with_fermi_level_in_mid_gap_eV": null}, "ground_state": {"method": "r²SCAN", "program": "our DFT code", "energy_above_hull_meV_per_atom": 23, "magnetic_order": "none"}, "notes_on_the_results": {"notes": ["Charges from +3 to −1 were calculated, in a supercell of 96 atoms whose images lie 11.1 Å apart. There, at one mean-value k-point, away from Γ, VASP relaxed 20 defect structures with PBEsol, and then, with r²SCAN, the best at each charge that the defect held. A relaxation stops, often at its first step in the second functional, once it is predicted to gain under 4 meV more in the first or 8 meV in the second, and that gain is counted. One that runs out of steps may have up to 50 meV left. The size correction (after Kumagai and Oba) uses a static permittivity of 13 to 22 by axis. Of two sites it is on the one that is lowest at a charge of −1, by 0.48 eV in PBEsol. Its other charges were started only there, and on another site its levels may differ.", "The band edges are HSE06's, by our DFT code, 6.3 eV apart. Aligned by the mean electrostatic potential, HSE06's valence-band top lies 0.73 eV below r²SCAN's, and its conduction-band bottom 0.41 eV above r²SCAN's, whose gap is 5.15 eV with the supercell's settings. Unless it is said below, a deep level stays put while those edges move, so its depth changes by that edge's shift.", "The defect's levels aren't settled, since at a charge of +2 a run didn't finish or didn't settle.", "The study goes on without counting those runs of the defect, so none of the numbers below is settled. As the Fermi level rises through the gap, the defect's charge goes from +2 to +1, then −1. (+2/+1) lies 1.28 eV above the valence-band top and 5.00 eV below the conduction-band bottom. (+1/−1) lies 1.43 eV above the valence-band top and 4.85 eV below the conduction-band bottom. It takes more than one electron at once (negative U), and there the charge 0 lies 0.26 eV higher. A missing state could only deepen the acceptor level.", "At a charge of −1, it has 6 O at 2.16 to 2.33 Å, where La had 6 O at 2.38 to 2.48 Å. At a charge of +1, it has 5 O at 2.00 to 2.24 Å, where La had 6 O at 2.38 to 2.48 Å (of which 1 O is now 2.82 Å away), and lies 0.5 Å off the site, and one O atom has moved 1.6 Å off its site, and two O have formed a bond of 1.49 Å. At a charge of +2, with one unpaired electron and 92% of the atoms' spin on two O, it has 5 O at 1.99 to 2.20 Å, where La had 6 O at 2.38 to 2.48 Å (of which 1 O is now 2.93 Å away), and lies 0.6 Å off the site, and one O atom has moved 1.5 Å off its site, and two O have formed a bond of 1.34 Å.", "Formation energy, not settled: 0.59 eV with the Fermi level in mid-gap (−0.41 eV at the valence-band top and −2.55 eV at the conduction-band bottom), under the conditions of growth that favour the defect most, with chemical potentials, counted from the elements at 0 K, of −4.86 eV for Mg and −7.66 eV for La, in equilibrium with O₂ gas at 1000 K and 1 bar, solid La₄SiO₈ (structure by analogy) and solid La₄MgSi₃O₁₃ (structure by analogy). Where the energy is below zero, the defect would form until it had moved the Fermi level.", "At a charge of 0 the defect can capture an electron from the conduction-band bottom, which frees 5.11 eV. Its luminescence isn't settled, since its levels aren't, so these numbers are only for information. The atoms then move, by 3.6 amu^½ Å in mass-weighted distance, and give 1.41 eV to phonons, so the emission peaks at 3.70 eV. Of that relaxation, 0.38 eV is the correction for the cell's size, mostly for the ions' polarisation beyond it. The motion and its forces are only those within the cell. By the forces that set off that motion, the phonons' mean energy is 48 meV, and so the Huang–Rhys factor is 29. That makes the band 0.61 eV wide at half its height in the cold, and 0.72 eV at 300 K. The two states' parabolas cross 2.4 eV up, which is the classical barrier to capture without light. Any error in HSE06's gap passes into these energies. This capture is at the level (0/−1), 1.17 eV above the valence-band top and 5.11 eV below the conduction-band bottom. That isn't among the levels above, since the state at a charge of 0 misses being stable by 0.26 eV where it comes nearest. In that state, with one unpaired electron and 87% of the atoms' spin on two O, it has 6 O at 2.10 to 2.28 Å, where La had 6 O at 2.38 to 2.48 Å.", "At a charge of +2 at least one starting structure didn't settle, or rearranged the whole cell, and is left out. Much of the conduction-band bottom lies on La, whose 4f levels r²SCAN misplaces, so the defect's levels are less sure than usual.", "The remaining notes are on the crystal's structure and ground state.", "The crystal lies 23 meV per atom above another structure of this formula, one from the Materials Project in space group P2_1/c."]}, "run_times": {"this_property": ["Our DFT code, r²SCAN single point (32 atoms, 24 k-points): 18 s on 4 vCPUs (AMD EPYC).", "Our DFT code, HSE06 single point with band energies (32 atoms, 12 k-points, bands at 1 k-point): 3.1 min on 16 vCPUs (AMD EPYC).", "Our DFT code, r²SCAN single point with band energies (32 atoms, 45 k-points, bands at 4 k-points): 12 s on 16 vCPUs (AMD EPYC).", "Our DFT code, r²SCAN DFPT Γ-point phonons, permittivity and Born charges with their ground state (32 atoms, 24 k-points, further k-points of its own for the field's response): 1.7 min on 16 vCPUs (AMD EPYC).", "pydefect, finite-size charge corrections, 22 runs: 2 to 3 s each on 4 vCPUs, summing to 53 s.", "Its runs, timed or not, include those on the perfect crystal, and any on an element, but not those behind its hull of competing phases."]}}